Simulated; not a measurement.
{"formula": "Pd8Zn2In", "space_group": "Immm", "property": "orbital make-up of the electronic states", "method": {"name": "r²SCAN, with Löwdin's projections of the states", "program": "our DFT code", "known_error": "In our tests on 61 crystals, our DFT code and VASP agreed within 0.05 eV on a centre and 1 point on a share nine times in ten, but another choice of orbitals often changes a share by 10 to 60% of itself, and typically moves a centre by 0.1 eV, or by 0.3 for an early metal's d and 0.7 for a metal's p."}, "notes": ["Our DFT code projects the states on free atoms' orbitals, made orthogonal by Löwdin's method, and our own script averages over energy, so counts and shares are approximate.", "A shell's centre is the mean energy of the middle 80% of its filled states, over all its element's atoms, and its marks are the means around their 10% and 90% points. Its count includes its share of the bonds, so a formally empty shell has one too.", "In our tests against measurement (in arXiv:1505.05245 and arXiv:2007.11150), r²SCAN put the d states of Zn and Cd 1.6 to 3.2 eV too high.", "Energies are from the Fermi level, and states are counted down to −12 eV, or −17 for Zn 3d, In 5s and In 5p. A shell may have gaps between its marks, so its centre is a mean and needn't be a level. Weight in a distant band can pull a mark far out, and the centre too.", "Densities of states are of both spins, and are converged to about 5%, except beside narrow peaks and in dips. Those at the Fermi level are averaged over about 0.1 eV, so beside a steep edge they take in its tail.", "The rest of the states lies in shells that aren't named, such as most elements' outer s, or in no orbital, as between the atoms. Most metals' empty p shells aren't projected on, so their neighbours' counts and shares take in part of that weight.", "These states are calculated without spin–orbit coupling, which would split In 5p."], "values": {"filled_shells": {"Pd 4d": {"electrons_per_atom": 9.4, "centre_eV": -2.42, "lower_mark_eV": -4.3, "upper_mark_eV": -0.8}, "Zn 3d": {"electrons_per_atom": 10.0, "centre_eV": -6.89, "lower_mark_eV": -7.0, "upper_mark_eV": -6.2}, "In 5s": {"electrons_per_atom": 1.1, "centre_eV": -6.22, "lower_mark_eV": -7.8, "upper_mark_eV": -1.4}, "In 5p": {"electrons_per_atom": 1.9, "centre_eV": -3.64, "lower_mark_eV": -5.5, "upper_mark_eV": -1.2}}, "states_at_the_fermi_level_per_eV_per_atom": 0.44, "mean_states_per_eV_per_atom_in_ranges_from_the_fermi_level": {"−1.5 to 0 eV": 1.43, "−0.3 to 0 eV": 0.62, "0 to 0.3 eV": 0.35, "0 to 1.5 eV": 0.29}, "shares_at_the_fermi_level_percent": {"Pd 4d": 65, "In 5p": 6, "In 5s": 2, "the rest": 27}, "states_at_the_fermi_level_per_eV_per_atom_of_its_element": {"Pd 4d": 0.39, "Zn 3d": 0.008, "In 5s": 0.087, "In 5p": 0.3}}, "structure": {"cell": {"a": 4.131, "b": 6.757, "c": 12.191}, "sites": [["Pd", "4g", 0, 0.3023, 0], ["Pd", "4i", 0, 0, 0.1522], ["Pd", "8l", 0, 0.2195, 0.3385], ["Zn", "4j", 0.5, 0, 0.3095], ["In", "2b", 0, 0.5, 0.5]], "relaxed_in": "r²SCAN", "starting_structure": "a calculated one from the Alexandria database"}, "ground_state": {"method": "r²SCAN", "program": "our DFT code", "energy_above_hull_meV_per_atom": 75, "magnetic_order": "none"}, "notes_on_the_results": {"notes": ["Within 1.5 eV of the Fermi level the density of states, per eV and atom and averaged over about 0.1 eV, is highest (2.23) at the lower end of that range. Within 1.5 eV of the Fermi level it is lowest (0.23) at +1.10 eV.", "The remaining notes are on the crystal's structure and ground state.", "Another structure of this formula, one from Alexandria in space group C2/m, lies 50 meV per atom below the crystal."]}, "run_times": {"this_property": ["Our DFT code, r²SCAN single point with density of states (11 atoms, 9×9×9 k-mesh, 17×17×17 k-mesh for the density of states): 1.8 min on 16 vCPUs (Intel Xeon)."]}}